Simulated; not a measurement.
{"material": "P4/mmm MnPt(001) on I4/mmm ZrAl₃(001)", "family": "joints between two conductors", "design": {"substrate": "ZrAl3", "film": "MnPt", "fit": 1}, "method": "One abrupt interface between two stoichiometric slabs in vacuum, at 0 K, with the film strained to the substrate. Indices are on the axes of each space group's standard setting. Each crystal was relaxed beforehand in r²SCAN+rVV10 in VASP. The learned potential PET-MAD ranked its faces and endings, and with D3 chose the arrangement, and but for magnetic metals and some other magnets set the film's thinning and inner displacements and each slab's far face, which DFT holds as they are. r²SCAN+rVV10 in our DFT code (PAW, 480 eV, dipole correction) relaxed up to 6 Å on each side of the interface, and the same atoms of each slab alone, for up to three pairs of endings. The values are those of the pair with the highest work of separation less the cost of its two cuts, which is the potential's less what the bare slabs gain in DFT.", "check_against_measurements": {"summary": "The works were compared with published values for 30 pairs. The 6 pairs of solid elements, whose values rest on estimated surface energies, were 0.27 J/m² off (root mean square), but the 24 of a metal on a carbide, nitride or boride, mostly measured as liquid drops and then raised by 28% (the median by which the solid metals' calculated surface energies exceed their liquids' measured surface tensions), were 1.3 J/m² too high on average, and their differences hardly beat predicting none (1.15 against 1.26 J/m²). The work functions of 41 faces, nearly all of elements, were 0.31 eV off, and 0.11 eV too low on average. Works between other compounds, and the distance, are unchecked. About a fifth of the library was added after this comparison: most of its magnets, ordered alloys and semimetals, every crystal of over 24 atoms, and those with Pr, Nd or a noble gas.", "properties": {"work of separation": {"bar": "missed, with an error in a change of 1.18 J/m², against a bar of 0.45 and 1.44 for predicting no change", "least_change_taken_as_resolved": "1.45 J/m²"}, "contact potential": {"bar": "missed, with an error in a change of 0.41 eV, against a bar of 0.30 and 0.82 for predicting no change", "least_change_taken_as_resolved": "0.45 eV"}}}, "warnings": ["r²SCAN often makes a magnetic metal's moments too large, as it may MnPt's.", "Nothing tests how far the two crystals would react in time, or whether this interface could be grown. Other faces, endings or oxygen contents can give very different values."], "substrate": {"formula": "ZrAl3", "space_group": "I4/mmm", "lattice_lengths_A": [3.994, 3.994, 17.179], "face": "(001)", "cells_in_the_ending": 1, "outer_planes_before_relaxing": "Al₂, ZrAl at 2.2 Å", "on_the_relaxed_bare_face": "each element's outermost atom lies at a depth of 0.0 Å for Al and 2.1 Å for Zr", "bare_work_function_eV": 4.26}, "film": {"formula": "MnPt", "space_group": "P4/mmm", "lattice_lengths_A": [2.826, 2.826, 3.649], "face": "(001)", "cells_in_the_ending": 1, "outer_planes_before_relaxing": "Pt₂, Mn₂ at 1.8 Å", "on_the_relaxed_bare_face": "each element's outermost atom lies at a depth of 0.0 Å for Pt and 1.7 Å for Mn", "note": "The lattice lengths are the unstrained crystal's, and the bare levels the strained film's.", "bare_work_function_eV": 5.15}, "fit": "1 cell of MnPt(001) on 1 of ZrAl₃(001), with [1-10] along [010], in 16.0 Å² and 32 atoms; the film is strained by −0.1% and −0.1% in the plane and +0.1% along its normal", "values": {"work_of_separation_J_per_m2": 5.46, "shortest_distance_across_A": 2.59, "contact_potential_eV": 0.9}, "standard_errors": {"work_of_separation_J_per_m2": 0.95, "contact_potential_eV": 0.31, "shortest_distance_across_A": 0.13}, "definitions": {"work_of_separation_J_per_m2": "The energy to part the interface into two relaxed slabs, with the film still strained.", "shortest_distance_across_A": "The shortest distance between an atom of the substrate and one of the film.", "contact_potential_eV": "The film's work function less the substrate's, on the bare faces that join.", "standard_errors": "Rough allowances for tied endings, a field in a slab, charge in r²SCAN's bands or a semimetal's gap on the k-mesh. They aren't statistical, and leave out the method's own error."}, "search": ["the learned potential PET-MAD, with D3's dispersion, relaxed 32 placings of 4 pairs of endings, and has a work of separation of 5.26 J/m² for this one", "ZrAl₃ ends, before relaxing and in one cell of its face, in Al₂, ZrAl at 2.2 Å", "MnPt ends, before relaxing and in one cell of its face, in Pt₂, Mn₂ at 1.8 Å", "the potential has no spin, and was given V in place of Mn", "in the search, magnetic MnPt kept its bulk's structure throughout"], "other_endings": ["in the same DFT with MnPt ending in Mn₂, Pt₂ at 1.8 Å, which ranks 2.08 J/m² behind: contact potential +0.24 eV and work of separation 3.55 J/m², with a bare work function of 4.49 eV for MnPt and Mn–Al nearest across (its joined cell's furthest atom, of Al, moved 0.10 Å)", "in the same DFT with ZrAl₃ ending in ZrAl, Al₂ at 2.2 Å and MnPt ending in Mn₂, Pt₂ at 1.8 Å, which ranks 2.09 J/m² behind: contact potential +0.27 eV and work of separation 3.56 J/m², with a bare work function of 4.23 eV for ZrAl₃, a bare work function of 4.49 eV for MnPt and Mn–Al nearest across (its joined cell's furthest atom, of Zr, moved 0.08 Å)", "another pair of endings ties with the first, in this ranking or in the potential's alone, so its values could have come first"], "bonding": "shortest distance across 2.59 Å (Pt–Al, the film's atom first); contacts within 1.17 times their covalent radii and 0.7 Å of both atoms' shortest: Pt–Al 50.2 per nm² at 2.59–2.63 Å", "magnetism": ["bulk MnPt is antiferromagnetic, with 4.0 µB on Mn, which came lowest from 6 collinear starts in VASP's r²SCAN before it was relaxed, by 72 meV for each magnetic atom; longer and non-collinear orders weren't tried, and the real crystal's may differ", "in our DFT code's spheres, which differ from VASP's, its magnetic atoms nearest the interface have 4.0 µB on Mn, against 3.9 µB on Mn at the bare face; inside the slab they have 4.0 µB on Mn", "MnPt's cells are counted as magnetic ones, and its slab's moments needn't cancel", "with spins started as in the bulk, the joined cell has 0.0 µB, and its parts 0.0"], "moments_of_the_structures_atoms_bohr_magnetons": [0.0, 0.0, -0.0, 0.0, -0.0, 0.0, -0.0, 0.0, 0.0, -0.0, -0.0, 0.0, 0.0, 0.0, 0.01, -0.01, 4.27, -4.27, 0.0, 0.0, 4.03, -4.03, 0.0, 0.0, 4.02, -4.02, -0.0, -0.0, 4.02, -4.02, 0.0, 0.0], "structure": {"cell_A": [[3.994, 0.0, 0.0], [0.0, 3.994, 0.0], [0.0, 0.0, 43.2]], "symbols": "Al Zr Al Al Zr Al Al Al Al Zr Al Al Zr Al Al Al Mn Mn Pt Pt Mn Mn Pt Pt Mn Mn Pt Pt Mn Mn Pt Pt", "substrate_atoms": 16, "positions_from_the_learned_potential_A": [[1.99, 2.0, 6.93], [3.99, 3.99, 7.1], [2.0, 0.0, 9.05], [0.0, 2.0, 9.05], [0.0, 3.99, 11.07], [2.0, 2.0, 11.24], [2.0, 3.99, 13.33], [3.99, 2.0, 13.33], [0.0, 0.0, 15.47], [2.0, 2.0, 15.58], [0.0, 2.0, 17.61], [2.0, 3.99, 17.61], [2.0, 1.99, 19.64], [0.0, 3.99, 19.7], [0.01, 2.0, 21.8], [2.0, 3.99, 21.8], [0.01, 2.0, 36.27], [2.0, 3.99, 36.27], [0.01, 3.99, 34.45], [2.0, 2.0, 34.45], [0.01, 2.0, 32.62], [2.0, 3.99, 32.62], [0.01, 3.99, 30.8], [2.0, 2.0, 30.8], [0.01, 2.0, 28.97], [2.0, 3.99, 28.97], [0.01, 3.99, 27.15], [2.0, 2.0, 27.15], [0.01, 2.0, 25.32], [2.0, 3.99, 25.32], [0.01, 3.99, 23.5], [2.0, 2.0, 23.5]], "relaxed_positions_A": [[1.99, 2.0, 6.93], [3.99, 3.99, 7.1], [2.0, 0.0, 9.05], [0.0, 2.0, 9.05], [0.0, 3.99, 11.07], [2.0, 2.0, 11.24], [2.0, 3.99, 13.33], [3.99, 2.0, 13.33], [0.0, 0.0, 15.47], [2.0, 2.0, 15.58], [0.0, 2.0, 17.6], [2.0, 3.99, 17.6], [2.0, 2.0, 19.65], [0.0, 3.99, 19.73], [0.0, 2.0, 21.82], [2.0, 3.99, 21.82], [0.0, 2.0, 36.34], [2.0, 3.99, 36.34], [0.0, 3.99, 34.51], [2.0, 2.0, 34.51], [0.0, 2.0, 32.69], [2.0, 3.99, 32.69], [0.0, 3.99, 30.86], [2.0, 2.0, 30.86], [0.0, 2.0, 29.04], [2.0, 3.99, 29.04], [0.0, 3.99, 27.19], [2.0, 2.0, 27.21], [0.0, 2.0, 25.38], [2.0, 3.99, 25.38], [0.0, 3.99, 23.52], [2.0, 2.0, 23.46]], "largest_force_eV_per_A": 0.024}, "run_times": ["structure search with the learned potential PET-MAD and D3 (32 atoms): 62 s on 16 vCPUs (Intel Xeon).", "r²SCAN+rVV10 relaxation of a slab in our DFT code, 7 runs (16 to 32 atoms): 24 to 261 s each on 16 vCPUs (AMD EPYC, Intel Xeon).", "r²SCAN+rVV10 single point of a slab in our DFT code, 7 runs (16 to 32 atoms): 7 to 197 s each on 16 vCPUs (AMD EPYC, Intel Xeon)."]}